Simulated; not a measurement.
{"formula": "LaB2C2", "space_group": "P4/mbm", "property": "dilute substitutional solute", "of": {"solute": "Ag"}, "method": {"name": "r²SCAN supercell, relaxed in a fixed cell and corrected for its strain", "program": "dft", "known_error": "In pure non-magnetic metals, plain r²SCAN missed 22 measured heats of solution by 0.13 eV on average and up to 0.5, 32 changes of volume by 0.6 Å³ and up to 3.8, with transition metals' the worst, and 18 bindings with a vacancy by 0.07 eV and up to 0.2, and all three heats at saturation were 0.3 to 0.7 eV too high; no compound was checked."}, "notes": ["One atom of Ag took the place of one of La or B or C in a supercell of 80 atoms that repeats every 10.8 Å, and the atoms were relaxed in the fixed cell. Each of three unlike sites was calculated."], "values": {"replaces": "La", "heat_of_solution_from_its_element_eV": 2.74, "chemical_potential_of_the_replaced_atom_for_that_heat_from_its_element_eV": -1.74, "heat_of_solution_at_saturation_eV": 2.74, "change_of_volume_Å3_per_solute_atom": -2.5, "strongest_binding_with_a_neighbouring_vacancy_that_is_not_rare_at_that_chemical_potential_eV": 0.32, "that_vacancy_is_of": "La"}, "structure": {"cell": {"a": 5.39, "c": 4}, "sites": [["La", "2a", 0, 0, 0], ["B", "4h", 0.1379, 0.6379, 0.5], ["C", "4h", 0.339, 0.839, 0.5]], "relaxed_in": "r²SCAN", "starting_structure": "a measured one from the Crystallography Open Database"}, "ground_state": {"method": "r²SCAN", "program": "dft", "energy_above_hull_meV_per_atom": 0, "magnetic_order": "none"}, "notes_on_the_results": {"notes": ["Its heat of solution on La is 2.74 eV, counted from fcc Ag (space group Fm-3m). That is for the growth of the host that favours the solute most, with a chemical potential, counted from the element at 0 K, of −1.74 eV for La, in equilibrium with elemental C and solid LaB₆ from the Materials Project. The heat would be 4.74 eV on B and 4.99 eV on C, in the growth that favours each. So those differences needn't be site preferences. The Ag prefers the site of La to that of B by 2.38 eV where the host is grown poorest in La, the site of La to that of B by 0.63 eV where it is poorest in B, and the site of La to that of B by 0.69 eV where it is poorest in C. None of the compounds of Ag that were calculated would form first in that growth, so the heat at saturation is the same. The higher the heat at saturation, the less dissolves.", "With the Ag on La, relaxing moves the nearest atoms: 8 C by 0.04 Å outwards; 8 B by 0.01 Å inwards. The Ag stays on the site, and as nearest neighbours has 8 B at 2.88 Å and 8 C at 2.88 Å. By the cell's stress and the host's bulk modulus, each atom of Ag would shrink the crystal by 2.5 Å³, or 22% of a mean atom's volume. The Ag has next to no moment.", "On B the Ag would change the volume by +16.7 Å³, ends 0.76 Å off the site, and has 3 C at 2.15 Å and 1 B at 2.30 Å. On C it would change the volume by +10.2 Å³, ends 0.60 Å off the site, and has 3 B at 2.17 Å and 2 C at 2.43 Å.", "Its binding energy with a vacancy of La at 3.81 Å is 0.32 eV, so they attract. There the Ag, which is on La, moves 1.90 Å towards the empty site, which is 50% of the way. With other neighbours it is 0.40 eV for C at 2.84 Å, 0.37 eV for B at 2.89 Å and −0.20 eV for La at 4.00 Å. Each is counted from the solute and the vacancy in cells of their own, with every cell corrected for its strain. With the vacancy of B at 2.89 Å, the Ag has gone 31% of the way to that site, and the pair might part more easily by leaving it there. A lone vacancy takes 1.73 eV on La, 2.67 eV on B and 2.95 eV on C, in the growth for which the heat of solution is given. A kind that takes over 0.3 eV more than the cheapest is rare, and its binding doesn't count.", "No site between the atoms was calculated. Each cell was relaxed again after the Ag, or a lone vacancy's neighbour, had been pushed 0.3 Å off its place, so that no symmetry could hold it. That lowered the cell's energy by 0.67 eV for the lone Ag on B, 1.18 eV for the lone Ag on C and 0.44 eV for the lone vacancy of C, and the results above are for those forms. A lower form may still have been missed. Zero-point motion and the entropy of vibrations are left out."]}, "run_times": {"this_property": ["Choice of a supercell: 3 s on 16 vCPUs (AMD EPYC).", "r²SCAN single point, 3 runs (10 atoms, 1,600 k-points): 20 to 29 s each on 4 vCPUs, summing to 72 s.", "r²SCAN single point, 22 runs: from 21 s (80 atoms, 16 k-points, spin-polarised) to 5.2 min (80 atoms, 200 k-points) on 16 vCPUs (AMD EPYC), summing to 44 min.", "r²SCAN relaxation in a fixed cell, 33 runs (16 k-points): from 14 s (80 atoms, 4 steps) to 97 s (79 atoms, 16 steps) on 16 vCPUs (AMD EPYC), summing to 24 min.", "Together these used 18 vCPU-hours.", "Its runs, timed or not, include those on the perfect crystal, but not any shared ones behind its elements' energies and its competing phases."]}}